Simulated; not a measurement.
{"material": "amorphous Co₅₇Ni₂₇B₁₆", "nominal_atomic_percent": {"B": 16.0, "Co": 57.0, "Ni": 27.0}, "how_its_cells_were_made": "The learned potential PET-OMat-S 1.0 cooled 4 melts of about 100 atoms (starting temperature 2600 to 2900 K) at 72 to 240 K/ps, with its pressure corrected to DFT's, to 45% of their starting temperature, and then to 300 K in a few ps. VASP, in r²SCAN at one k-point, with collinear spin from a ferromagnetic start, then relaxed each glass's atoms and volume at 0 K. So fast a quench leaves more disorder than a real glass has, and the composition may really crystallise or unmix.", "cell": "Number 3 of 4. One cell's values scatter about the glass's.", "atoms_in_the_cell": {"B": 16, "Co": 56, "Ni": 27}, "structure": {"method": "A learned potential's quench, relaxed in r²SCAN by VASP.", "cubic_cell_side_angstrom": 9.954, "positions_angstrom": {"B": [[3.45, 2.98, 3.19], [9.38, 7.82, 3.48], [1.61, 7.73, 1.85], [4.94, 6.74, 1.38], [6.86, 2.5, 5.38], [3.93, 4.83, 6.66], [5.56, 5.16, 0.46], [4.87, 0.29, 8.69], [2.2, 5.54, 4.1], [7.02, 6.3, 5.08], [4.48, 9.44, 4.39], [7.09, 7.53, 9.09], [1.12, 3.86, 6.21], [2.21, 4.88, 9.09], [3.06, 3.57, 9.76], [7.17, 9.3, 6.18]], "Co": [[0.63, 5.06, 7.84], [5.33, 3.05, 4.08], [6.44, 0.98, 0.03], [0.04, 5.48, 5.09], [2.34, 8.18, 6.72], [0.89, 3.45, 9.84], [0.58, 9.43, 3.14], [9.91, 0.8, 9.59], [4.57, 5.41, 4.73], [1.18, 3.63, 3.99], [8.39, 5.54, 6.75], [3.89, 1.56, 5.11], [6.07, 1.27, 7.21], [0.87, 8.42, 9.22], [4.55, 4.67, 8.55], [6.47, 3.34, 9.42], [6.86, 7.35, 7.02], [9.24, 3.28, 5.52], [8.25, 9.02, 9.94], [5.07, 7.02, 9.16], [6.51, 9.23, 8.26], [2.25, 5.77, 6.11], [0.59, 2.13, 1.8], [6.03, 5.16, 6.55], [8.75, 4.09, 8.92], [3.08, 3.7, 5.14], [8.2, 9.75, 4.09], [9.14, 3.86, 2.89], [3.4, 1.08, 7.27], [4.75, 9.22, 6.47], [9.59, 7.78, 1.4], [1.64, 9.91, 1.04], [5.59, 2.48, 1.57], [4.94, 3.07, 6.65], [8.31, 1.13, 6.15], [2.15, 1.5, 9.23], [4.39, 0.98, 2.96], [6.9, 5.49, 8.7], [7.48, 3.35, 7.09], [3.7, 7.6, 4.77], [9.72, 1.56, 4.01], [7.07, 6.53, 0.93], [0.31, 7.23, 6.98], [9.06, 5.2, 0.99], [8.82, 0.45, 1.82], [2.6, 3.47, 7.6], [6.94, 4.34, 2.0], [3.53, 5.54, 0.5], [8.34, 2.63, 0.89], [8.99, 6.77, 8.97], [4.46, 2.26, 9.12], [3.21, 6.56, 2.71], [2.1, 1.41, 3.39], [5.99, 6.29, 3.16], [2.59, 6.74, 8.48], [8.06, 1.54, 8.53]], "Ni": [[6.13, 0.68, 4.83], [3.11, 2.28, 1.32], [7.54, 8.24, 2.49], [0.16, 9.53, 5.52], [7.5, 2.22, 3.36], [1.17, 6.2, 0.36], [4.39, 6.82, 6.91], [2.84, 9.02, 2.89], [1.26, 7.54, 4.56], [6.2, 8.15, 4.76], [8.81, 9.1, 7.58], [4.53, 4.51, 2.34], [1.14, 0.18, 7.55], [2.51, 9.71, 5.1], [3.26, 7.93, 0.72], [6.49, 0.35, 2.29], [7.29, 4.4, 4.58], [8.58, 7.66, 5.32], [0.71, 6.04, 2.77], [3.31, 9.06, 8.64], [5.92, 8.67, 0.58], [5.03, 8.39, 2.68], [2.1, 4.3, 1.95], [8.34, 6.14, 3.28], [1.46, 1.87, 5.76], [4.11, 0.28, 0.66], [0.19, 2.51, 7.7]]}}, "density": {"method": "The volume that VASP's r²SCAN gave after the learned potential's quench.", "known_error": "Against 31 measured amorphous metals it was 3% high on average, and its root-mean-square error in a change was 9%.", "g_per_cm3": 8.51}}